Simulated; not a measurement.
{"formula": "CsVO2(SeO3)", "space_group": "P2_1", "property": "electronic permittivity and Born charges", "method": {"name": "HSE06 perturbation theory, with the ions held, on the structure from r²SCAN", "program": "dft", "known_error": "In our tests of HSE06 on 19 crystals without moments, the electronic permittivity was typically 2% from the measured one, and at worst 35% too low."}, "notes": ["The indices and the reflectance, at normal incidence, hold well below the gap and above the vibrations, and the polarisability is by Clausius and Mossotti's relation. A single permittivity is a mean over directions, and the single index and the reflectance follow from the mean electronic permittivity. The principal indices are listed lowest first, and the birefringence is their spread.", "Tensors have x along a and y in the plane of a and b, and a Born tensor is that of the atom at its site's listed position, with a row for each direction of the field. An element's sites are numbered in the structure's order.", "The structure's stability wasn't tested in HSE06.", "The remaining notes are on the crystal's structure and ground state.", "In a chromate or an alkali metal's vanadate, the gap in r²SCAN can be too wide, as four were by 15 to 23% in our tests."], "structure": {"cell": {"a": 7.916, "b": 7.909, "c": 9.495, "beta": 92.67}, "sites": [["Cs", "2a", 0.0924, 0, 0.1338], ["Cs", "2a", 0.3779, 0.2345, 0.6089], ["V", "2a", 0.0802, 0.5425, 0.2691], ["V", "2a", 0.4291, 0.6758, 0.7643], ["Se", "2a", 0.1191, 0.7435, 0.5533], ["Se", "2a", 0.3823, 0.4643, 0.0715], ["O", "2a", 0.0043, 0.1035, 0.5428], ["O", "2a", 0.0282, 0.3092, 0.334], ["O", "2a", 0.0668, 0.1341, 0.8275], ["O", "2a", 0.1872, 0.4048, 0.1267], ["O", "2a", 0.2233, 0.5982, 0.6616], ["O", "2a", 0.2422, 0.6715, 0.2896], ["O", "2a", 0.3301, 0.5034, 0.9002], ["O", "2a", 0.4189, 0.8626, 0.6876], ["O", "2a", 0.4224, 0.0715, 0.3083], ["O", "2a", 0.4727, 0.2658, 0.0587]], "relaxed_in": "r²SCAN", "starting_structure": "a calculated one from the Materials Project"}, "values": {"electronic_permittivity": 2.97, "refractive_index": 1.72, "principal_refractive_indices": [1.707, 1.707, 1.753], "birefringence": 0.047, "reflectance_below_the_gap": 0.07, "electronic_polarisability_Å3_per_formula_unit": 14.0, "electronic_permittivity_tensor": [[2.92, 0, 0.04], [0, 2.91, 0], [0.04, 0, 3.06]], "born_charges_e": [{"site": "Cs1", "mean": 1.36, "tensor": [[1.31, 0.03, 0.2], [0.12, 1.44, 0.03], [0.08, -0.08, 1.32]]}, {"site": "Cs2", "mean": 1.41, "tensor": [[1.45, -0.08, -0.06], [-0.03, 1.5, 0], [0.06, 0.07, 1.29]]}, {"site": "V1", "mean": 3.79, "tensor": [[3.52, 0.32, -0.68], [0.06, 3.6, 0.61], [-0.78, 0.52, 4.25]]}, {"site": "V2", "mean": 3.77, "tensor": [[3.51, 0.39, 1.19], [0.09, 3.93, 0.13], [0.5, -0.71, 3.89]]}, {"site": "Se1", "mean": 2.97, "tensor": [[3.05, -1.1, 0.34], [-0.8, 2.49, 1.23], [0.94, 0.52, 3.37]]}, {"site": "Se2", "mean": 3.0, "tensor": [[3.03, -0.57, -0.63], [-1.03, 2.66, -1.13], [-0.41, -1.16, 3.31]]}, {"site": "O1", "mean": -1.78, "tensor": [[-1.15, 0.29, 0.1], [0.25, -1.54, 1.05], [-0.36, 1.37, -2.66]]}, {"site": "O2", "mean": -1.86, "tensor": [[-1.72, -1.09, 1.05], [-1.24, -2.31, 1.09], [0.76, 0.44, -1.55]]}, {"site": "O3", "mean": -1.31, "tensor": [[-1.53, -0.63, -0.68], [-0.45, -0.92, -0.22], [-0.63, -0.34, -1.49]]}, {"site": "O4", "mean": -1.81, "tensor": [[-2.49, 0.12, 1.07], [0.42, -1.13, -0.37], [1.54, -0.37, -1.8]]}, {"site": "O5", "mean": -1.78, "tensor": [[-2.34, 0.46, -1.43], [0.08, -1.17, 0.29], [-1.22, 0.4, -1.84]]}, {"site": "O6", "mean": -1.36, "tensor": [[-1.81, -0.7, -0.04], [-0.7, -1.25, -0.36], [-0.02, -0.33, -1.02]]}, {"site": "O7", "mean": -1.91, "tensor": [[-0.98, -0.35, 0.2], [-0.24, -1.5, 1.59], [-0.01, 0.99, -3.25]]}, {"site": "O8", "mean": -1.4, "tensor": [[-0.9, 0.05, -0.39], [-0.01, -2.16, 0.51], [-0.42, 0.72, -1.15]]}, {"site": "O9", "mean": -1.34, "tensor": [[-1.66, -0.62, 0.37], [-0.87, -1.34, 0.56], [0.38, 0.3, -1.02]]}, {"site": "O10", "mean": -1.75, "tensor": [[-1.3, 1.38, -0.6], [0.93, -2.3, 0.63], [-0.41, 0.7, -1.65]]}]}, "ground_state": {"method": "r²SCAN", "program": "dft", "energy_above_hull_meV_per_atom": 0, "magnetic_order": "none"}, "run_times": {"this_property": ["HSE06 single point (32 atoms, 4 k-points): 27 s on 16 vCPUs (Intel Xeon).", "HSE06 DFPT permittivity and Born charges with their ground state (32 atoms, 4 k-points, further k-points of its own for the field's response): 3.1 min on 16 vCPUs (Intel Xeon).", "Together these used 57 vCPU-minutes."]}}